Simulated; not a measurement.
{"formula": "ZrRh4Sn3", "space_group": "I4/mmm", "property": "magnetic ground state among collinear orders", "method": {"name": "r²SCAN", "program": "dft", "known_error": "On metals with no moment on V to Ni or in an f shell in our tests, it told rightly whether a magnet has a net moment or is an antiferromagnet in 4 of 7, gave moments to 7 of 18 that have no magnetic order, and made weak magnets' moments several times too large. Its competing phases and elements may have used any of our builds. Put on one zero, their energies agreed within 0.13 meV per atom in nine of ten, but about one magnetic run in fifty ended in another state."}, "notes": ["The moments are spins alone, and a site's is that within a sphere whose radius is about 0.4 of its atom's shortest bond.", "The values with spin–orbit coupling rest on a further run, with no atom moved and the spins started along c. All the others leave it out."], "caution": "Some of these results are doubtful; see the notes after them.", "structure": {"cell": {"a": 4.461, "c": 13.656}, "sites": [["Zr", "2a", 0, 0, 0], ["Rh", "8g", 0, 0.5, 0.1254], ["Sn", "2b", 0, 0, 0.5], ["Sn", "4e", 0, 0, 0.2491]], "relaxed_in": "r²SCAN", "starting_structure": "a calculated one from the Alexandria database"}, "values": {"magnetic_order": "ferromagnetic", "kind_of_order_is_decided_in_this_method": false, "net_moment_μB_per_formula_unit": 0.91, "magnetisation_T": 0.078, "site_moments_μB": {"Rh": 0.21}, "spin_polarisation_at_fermi_level_percent": -4, "with_spin_orbit": {"sizes_of_spin_moments_μB": {"Rh": 0.21}, "net_spin_moment_μB_per_formula_unit": 0.92}, "without_it_on_the_same_k_points": {"sizes_of_spin_moments_μB": {"Rh": 0.21}, "net_spin_moment_μB_per_formula_unit": 0.94}, "list_of_orders": [{"order": "parallel spins", "energy_meV_per_magnetic_atom": 0}, {"order": "no moments", "energy_meV_per_magnetic_atom": 3.7}]}, "ground_state": {"method": "r²SCAN", "program": "dft", "energy_above_hull_meV_per_atom": 115}, "notes_on_the_results": {"notes": ["By their coarse meshes of k-points, the list's energies can be several meV off.", "The polarisation is averaged over about 0.1 eV, and is negative since it favours the minority spin.", "The magnetic order is undecided, since a rougher run with opposed spins, which are slight within the atomic spheres, ended near or below parallel spins and wasn't followed up. The values are for the lowest of the other states. DFT often gives a metal weak moments that the real one lacks, so this one's may not be real.", "No state is clearly lower than this one, of those found from 14 collinear starts. The list's distances and energies, per Rh, are from rougher runs with fewer k-points, on the structure relaxed from parallel spins. With the two compared states relaxed and with the full k-points, the best other state lies 4.1 meV per Rh higher. One rougher run, whose opposed spins are slight within the atomic spheres, ended 3.6 meV per Rh above parallel spins, and isn't counted among the other states. So parallel spins may lead by less or not at all."]}}